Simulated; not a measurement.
{"formula": "CaB2O(OH)6·2H2O", "space_group": "P-1", "property": "spin–orbit splittings at the band edges", "method": {"name": "r²SCAN with spin–orbit coupling", "program": "dft", "known_error": "In our tests on 11 semiconductors with no atom heavier than tellurium, r²SCAN's split-off energies were typically 5% under the measured ones (in Carrier and Wei, arXiv:cond-mat/0403409), while its gaps are usually too narrow, and its spin splittings have had only one test against measurement (Sakano et al., arXiv:1205.3005)."}, "notes": ["The bands, and so the gap, were made self-consistent with spin–orbit coupling, with no atom moved.", "The crystal has an inversion, which with time reversal keeps every level twofold, so no band's spins are split.", "Coordinates of k are in the reciprocal axes of the conventional cell.", "The remaining notes are on the crystal's structure and ground state.", "The gap in r²SCAN+rVV10 is typically 20 to 30% too narrow, by our tests."], "values": {"r²SCAN_gap_without_the_coupling_eV": 6.0, "r²SCAN_gap_with_the_coupling_eV": 6.0, "valence_top_at": "zone-boundary point k = (0, 0.5, 0.5)", "conduction_bottom_at": "Γ", "valence_spin_splitting_meV": 0, "valence_spin_splitting_coefficient_α_eV_Å": 0, "conduction_spin_splitting_meV": 0, "conduction_spin_splitting_coefficient_α_eV_Å": 0}, "structure": {"cell": {"a": 6.451, "b": 7.709, "c": 8, "alpha": 68.81, "beta": 68.27, "gamma": 74.08}, "sites": [["Ca", "2i", 0.0952, 0.501, 0.2366], ["H", "2i", 0.0873, 0.1766, 0.6062], ["H", "2i", 0.1525, 0.7513, 0.4205], ["H", "2i", 0.2106, 0.1952, 0.0451], ["H", "2i", 0.1781, 0.8999, 0.0422], ["H", "2i", 0.2625, 0.9954, 0.2731], ["H", "2i", 0.3063, 0.934, 0.4763], ["H", "2i", 0.3805, 0.982, 0.6937], ["H", "2i", 0.4078, 0.2663, 0.7043], ["H", "2i", 0.3975, 0.4197, 0.4464], ["H", "2i", 0.5083, 0.3243, 0.9939], ["B", "2i", 0.1244, 0.8219, 0.8435], ["B", "2i", 0.3499, 0.4991, 0.7926], ["O", "2i", 0.0138, 0.7068, 0.4422], ["O", "2i", 0.1186, 0.0944, 0.1175], ["O", "2i", 0.1522, 0.6461, 0.8058], ["O", "2i", 0.2061, 0.784, 0.006], ["O", "2i", 0.2412, 0.9692, 0.6814], ["O", "2i", 0.3016, 0.3845, 0.6995], ["O", "2i", 0.3557, 0.3832, 0.9857], ["O", "2i", 0.3619, 0.9123, 0.3503], ["O", "2i", 0.4319, 0.4363, 0.3124]], "relaxed_in": "r²SCAN+rVV10", "starting_structure": "a measured one from the Crystallography Open Database"}, "ground_state": {"method": "r²SCAN+rVV10", "program": "dft", "energy_above_hull_meV_per_atom": 0, "magnetic_order": "none"}, "notes_on_the_results": {"notes": ["Without the coupling, neither edge is a threefold level that lies clear of the other bands, so no split-off energy is given."]}, "run_times": {"this_property": ["r²SCAN single point, 2 runs (44 atoms): 8 s (36 k-points) and 16 s (120 k-points) on 16 vCPUs (AMD EPYC).", "r²SCAN single point with band energies, 2 runs (44 atoms, 36 k-points): 9 s (bands at 29 k-points) and 25 s (bands at 144 k-points) on 16 vCPUs (AMD EPYC).", "r²SCAN+SOC single point with band energies (44 atoms, 36 k-points, with a search for the band edges over many further k-points): 21 s on 16 vCPUs (AMD EPYC).", "Together these used 21 vCPU-minutes."]}}